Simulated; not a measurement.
{"formula": "V3Mo2Rh", "space_group": "P4/mmm", "property": "plasma frequency and Fermi velocity", "method": {"name": "r²SCAN", "program": "The DFT code and BoltzTraP2 26.3.1", "known_error": "In our tests on 28 metals, its plasma frequencies missed the measured ones by 13% in the median and were mostly too high, most of all in the magnets Fe and FeSn, at 1.7 and 2.6 times the measured."}, "notes": ["BoltzTraP2 interpolated the bands from 3795 irreducible k-points. The sums over the Fermi surface are at 300 K, without spin–orbit coupling. The plasma frequency is Drude's, unscreened. All electrons are taken to have one mean free path λ, which isn't calculated. Correlations that make electrons heavier are left out."], "structure": {"cell": {"a": 3.045, "c": 9.112}, "sites": [["V", "1a", 0, 0, 0], ["V", "2g", 0, 0, 0.3279], ["Mo", "2h", 0.5, 0.5, 0.1699], ["Rh", "1d", 0.5, 0.5, 0.5]], "relaxed_in": "r²SCAN", "starting_structure": "a calculated one from the Alexandria database"}, "values": {"plasma_frequency_eV": 3.8, "rms_fermi_velocity_1e5_m_per_s": 3.28, "resistivity_times_mean_free_path_1e-16_ohm_m2": 13.1, "lowest_plasma_frequency_eV": 3.35, "highest_plasma_frequency_eV": 4.0, "resistivity_times_mean_free_path_along_best_axis_1e-16_ohm_m2": 11.8, "resistivity_times_mean_free_path_along_worst_axis_1e-16_ohm_m2": 17.0}, "ground_state": {"method": "r²SCAN", "program": "dft", "energy_above_hull_meV_per_atom": 41, "magnetic_order": "none"}, "notes_on_the_results": {"notes": ["The plasma frequency is 4.00 eV in the ab plane and 3.35 along c, with a root mean square of 3.80. On their own k-mesh, these sums have 0.72 states per eV and atom at the Fermi level.", "The resistivity times λ is 11.8 × 10⁻¹⁶ Ω m² in the ab plane and 17.0 along c, with a harmonic mean of 13.1."]}, "run_times": {"this_property": ["r²SCAN single point with band energies, 6 runs (6 atoms, 486 k-points): from 10 s (bands at 98 k-points) to 28 s (bands at 320 k-points) on 4 vCPUs (AMD EPYC), summing to 1.9 min.", "r²SCAN single point with band energies, 5 runs (6 atoms, 486 k-points): from 8 s (bands at 528 k-points) to 15 s (bands at 1,265 k-points) on 16 vCPUs (AMD EPYC), summing to 64 s.", "BoltzTraP2, band interpolation and Boltzmann transport, 4 runs (6 atoms, 9 bands): from 6 s (98 irreducible k-points) to 28 s (1,416 irreducible k-points) on 4 vCPUs (AMD EPYC), summing to 51 s.", "BoltzTraP2, band interpolation and Boltzmann transport (6 atoms, 9 bands, 3,795 irreducible k-points): 70 s on 32 vCPUs (AMD EPYC).", "Together these used 65 vCPU-minutes."]}}